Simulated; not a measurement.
{"formula": "Ca3Pd9AuB2", "space_group": "P-3m1", "property": "relaxed structure and formation energy", "method": {"name": "r²SCAN", "program": "dft", "known_error": "On alloys and other crystals with few anions or none in our tests, it missed measured formation enthalpies by 0.05 eV per atom and volumes by 1.5% on average. Its competing phases and elements may have used any of our builds. Put on one zero, their energies agreed within 0.13 meV per atom in nine of ten, but about one magnetic run in fifty ended in another state."}, "notes": ["A learned potential took the relaxation's first steps, and DFT finished it. No distortion of lower symmetry was looked for, except any that an order of spins or orbitals brings, so the crystal may be unstable against one.", "The values with spin–orbit coupling rest on a further run, with no atom moved. All the others leave it out.", "The hull is built from a list of measured and predicted phases of these elements, in the same method. Most of those were relaxed by a learned potential and then loosely by DFT, which in a few left the potential's cell as it was.", "In our tests the cohesive energies of 22 transition metals missed by 0.4 eV per atom on average, and a compound carries its elements' errors in proportion.", "The states at the Fermi level are averaged over about 0.1 eV.", "A label such as Ca1 counts that element's sites, in the structure's order.", "Our list of phases has no other structure of this formula, so none was compared."], "values": {"formation_energy_eV_per_atom": -0.551, "energy_above_hull_meV_per_atom": 94, "cohesive_energy_eV_per_atom": 4.48, "band_gap_eV": 0.0, "states_at_fermi_level_per_eV_per_atom": 0.27, "unenhanced_sommerfeld_coefficient_mJ_per_K2_per_mol_of_atoms": 0.64, "density_g_per_cm3": 8.16, "volume_Å3_per_atom": 17.59, "magnetic_order": "none", "formation_energy_with_spin_orbit_eV_per_atom": -0.55, "band_gap_with_spin_orbit_eV": 0.0, "states_at_fermi_level_with_spin_orbit_per_eV_per_atom": 0.28, "dimensions_of_bonding": 3, "is_polar": false, "nearest_neighbours_Å": {"Pd–B": 2.03, "Pd–Au": 2.69, "Ca–Pd": 2.88}, "neighbours": {"Ca1": "12 Pd (6 at 2.88 and 6 at 2.96 Å) [cuboctahedron]", "Ca2": "12 Pd (6 at 3.07, 3 at 3.62 and 3 at 3.91 Å), 3 Au at 3.49 Å and 3 Ca at 3.95 Å", "Pd1": "2 B at 2.14 Å (180° apart), 8 Pd (4 at 2.88 and 4 at 2.98 Å) and 2 Ca at 2.88 Å", "Pd2": "1 B at 2.03 Å, 1 Au at 2.69 Å, 6 Pd (2 at 2.82, 2 at 2.93 and 2 at 2.98 Å) and 4 Ca (1 at 2.96, 2 at 3.07 and 1 at 3.62 Å)", "Au": "6 Pd at 2.69 Å and 6 Ca at 3.49 Å [distorted icosahedron]", "B": "6 Pd (3 at 2.03 and 3 at 2.14 Å) [BPd₆ octahedron, angles 85 to 92°]"}, "lowest_mixture_of_other_formulas": [{"formula": "Ca2Pd6B", "space_group": "Fm-3m", "share_of_atoms": 0.805, "formation_energy_eV_per_atom": -0.699, "structure_is_from": "Alexandria"}, {"formula": "Pd2B", "space_group": "Pnnm", "share_of_atoms": 0.095, "formation_energy_eV_per_atom": -0.277, "structure_is_from": "the Materials Project"}, {"formula": "Ca2Au7", "space_group": "Cmcm", "share_of_atoms": 0.086, "formation_energy_eV_per_atom": -0.571, "structure_is_by_analogy": true}, {"formula": "CaB6", "space_group": "Pm-3m", "share_of_atoms": 0.014, "formation_energy_eV_per_atom": -0.477, "structure_is_from": "the Materials Project"}], "energy_above_that_mixture_meV_per_atom": 94}, "structure": {"cell": {"a": 5.752, "c": 9.21}, "sites": [["Ca", "1a", 0, 0, 0], ["Ca", "2d", "1/3", "2/3", 0.3842], ["Pd", "3e", 0.5, 0, 0], ["Pd", "6i", 0.1637, 0.8363, 0.7322], ["Au", "1b", 0, 0, 0.5], ["B", "2d", "1/3", "2/3", 0.854]], "relaxed_in": "r²SCAN", "before_relaxation": {"source": "a calculated one from the Alexandria database", "space_group": "P-3m1", "cell": {"a": 5.822, "c": 9.263}, "sites": [["Ca", "1a", 0, 0, 0], ["Ca", "2d", "1/3", "2/3", 0.383], ["Pd", "3e", 0.5, 0, 0], ["Pd", "6i", 0.164, 0.836, 0.7327], ["Au", "1b", 0, 0, 0.5], ["B", "2d", "1/3", "2/3", 0.8549]]}}, "notes_on_the_results": {"notes": ["The formation energy is relative to fcc Ca, fcc Pd (ferromagnetic in r²SCAN, unlike the real metal; the moments lower that metal by about 10 meV per Pd atom), fcc Au and α-rhombohedral B.", "No lower state came from starting with parallel spins."]}, "run_times": {"relaxation_and_ground_state": ["The learned potential PET-MAD, first guess at the structure, which DFT may not use (15 atoms): 10 s on 4 vCPUs (AMD EPYC).", "r²SCAN single point, 4 runs (15 atoms): from 20 s (36 k-points, spin-polarised) to 58 s (144 k-points, spin-polarised, light settings) on 4 vCPUs (Intel Xeon), summing to 2.7 min.", "r²SCAN single point (15 atoms, 450 k-points): 20 s on 16 vCPUs (Intel Xeon).", "r²SCAN relaxation (15 atoms, 196 k-points, 5 steps): 11 s on 16 vCPUs (Intel Xeon).", "r²SCAN single point with band energies (15 atoms, 240 k-points, bands at 117 k-points): 13 s on 16 vCPUs (AMD EPYC).", "r²SCAN single point with density of states (15 atoms, 100 k-points, 800-point k-mesh for the density of states): 17 s on 16 vCPUs (Intel Xeon).", "r²SCAN+SOC single point with density of states (15 atoms, 100 k-points, 800-point k-mesh for the density of states): 81 s on 16 vCPUs (Intel Xeon).", "Together these used 49 vCPU-minutes."]}}